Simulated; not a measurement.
{"formula": "CsAgGa2Br8", "space_group": "P-3", "property": "Bader charges", "method": {"name": "r²SCAN+rVV10, with Bader's analysis of the density", "program": "our DFT code", "known_error": "In our tests on over 100 crystals, our DFT code's and VASP's mean charges of an element differed by 0.01 e in the median, and by about 0.3 e at most, in perchlorates, where our DFT code's match a calculation with all the electrons."}, "notes": ["A Bader charge is not an oxidation state: in a salt it's usually smaller, and in an alloy it also counts how the atoms share the space.", "Our own script averages the atoms' charges, and gives any maximum of the density on a bond between two like atoms of a non-metal or metalloid to those atoms.", "The remaining notes are on the crystal's structure and ground state.", "r²SCAN+rVV10 puts Cu's and Ag's filled d levels too high, so such a compound's gap is typically 1 to 2 eV too narrow, and can close."], "values": {"mean_charges_e": {"Cs": 0.87, "Ag": 0.55, "Ga": 1.39, "Br": -0.53}, "mean_basin_volumes_Å3": {"Cs": 38.9, "Ag": 20.0, "Ga": 12.8, "Br": 36.6}}, "structure": {"cell": {"a": 6.722, "c": 9.651}, "sites": [["Cs", "1a", 0, 0, 0], ["Ag", "1b", 0, 0, 0.5], ["Ga", "2d", "1/3", "2/3", 0.2506], ["Br", "2d", "1/3", "2/3", 0.0085], ["Br", "6g", -0.0035, 0.3395, 0.3251]], "relaxed_in": "r²SCAN+rVV10", "starting_structure": "a calculated one from the Alexandria database"}, "ground_state": {"method": "r²SCAN+rVV10", "program": "our DFT code", "energy_above_hull_meV_per_atom": 0, "magnetic_order": "none"}, "run_times": {"this_property": ["Our DFT code, r²SCAN+rVV10 single point with Bader charges (12 atoms, 150 k-points): 15 s on 16 vCPUs (Intel Xeon)."]}}